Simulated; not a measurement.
{"formula": "Na3Ni2OsO6", "space_group": "C2/m", "property": "orbital make-up of the electronic states", "method": {"name": "r²SCAN+U (U = 2.4 eV on Ni), with Löwdin's projections of the states", "program": "our DFT code", "known_error": "In our tests on eleven compounds of Cr to Ni, VASP's U, which acts on other orbitals than our DFT code's, gave the d states 1 to 9 points more of the valence edge, in one made the lowest empty state another band's, and moved the d states' centre up by up to 0.4 eV and the anion's p down by up to 0.6 in the five where those were compared, while another choice of orbitals often changes a share by 10 to 60% of itself."}, "notes": ["Our DFT code projects the states on free atoms' orbitals, made orthogonal by Löwdin's method, and our own script averages over energy, so counts and shares are approximate.", "A shell's centre is the mean energy of the middle 80% of its filled states, over all its element's atoms, and its marks are the means around their 10% and 90% points. Its count includes its share of the bonds, so a formally empty shell has one too.", "What a shell has below the lowest energy that is counted, as in the 2s bands of N, O and F, is left out, so its count can be short.", "Energies are from the valence-band top, and states are counted down to −12 eV. A shell may have gaps between its marks, so its centre is a mean and needn't be a level. Weight in a distant band can pull a mark far out, and the centre too.", "The U lowers the filled states of the shell that it acts on and raises the empty ones, so these figures depend on its size.", "The shares of the highest filled and the lowest empty state are means over any states that are degenerate with them. Those within 0.3 eV can differ, since a flatter band nearby can outweigh that state.", "The rest of the states lies in shells that aren't named, such as most elements' outer s, or in no orbital, as between the atoms. Most metals' empty p shells aren't projected on, so their neighbours' counts and shares take in part of that weight.", "These states are calculated without spin–orbit coupling, which would split Os 5d.", "The remaining notes are on the crystal's structure and ground state.", "The magnetic orders were compared without spin–orbit coupling, which is strong on Os, and can change which is lowest.", "r²SCAN+U can choose the wrong magnetic order, or give one to a crystal that really has none."], "caution": "The crystal's structure or ground state is in some doubt; see the notes after the results.", "values": {"filled_shells": {"Ni 3d": {"electrons_per_atom": 8.2, "centre_eV": -3.08, "lower_mark_eV": -5.6, "upper_mark_eV": -1.4}, "Os 5d": {"electrons_per_atom": 5.3, "centre_eV": -4.14, "lower_mark_eV": -6.5, "upper_mark_eV": -0.2}, "O 2p": {"electrons_per_atom": 5.1, "centre_eV": -3.46, "lower_mark_eV": -6.0, "upper_mark_eV": -1.0}}, "shares_within_0.3_eV_of_the_valence_band_top_percent": {"O 2p": 46, "Os 5d": 46, "Ni 3d": 5, "the rest": 4}, "shares_within_0.3_eV_of_the_conduction_band_bottom_percent": {"Os 5d": 71, "O 2p": 20, "Ni 3d": 1, "the rest": 8}, "shares_of_the_highest_filled_state_percent": {"O 2p": 51, "Os 5d": 43, "Ni 3d": 3, "the rest": 3}, "shares_of_the_lowest_empty_state_percent": {"Os 5d": 72, "O 2p": 15, "the rest": 12}}, "structure": {"cell": {"a": 5.292, "b": 9.161, "c": 5.538, "beta": 108.59}, "sites": [["Na", "2a", 0, 0, 0], ["Na", "4g", 0, 0.3269, 0], ["Ni", "4h", 0, 0.1663, 0.5], ["Os", "2d", 0, 0.5, 0.5], ["O", "4i", 0.2516, 0, 0.7031], ["O", "8j", 0.2262, 0.3415, 0.7032]], "relaxed_in": "r²SCAN+U (U = 2.4 eV on Ni)", "starting_structure": "a calculated one from the Open Quantum Materials Database"}, "ground_state": {"method": "r²SCAN+U", "program": "our DFT code", "energy_above_hull_meV_per_atom": 0, "magnetic_order": "antiferromagnetic", "kind_of_order_is_decided_in_this_method": false}, "notes_on_the_results": {"notes": ["The remaining notes are on the crystal's structure and ground state.", "The magnetic order is undecided, since the lowest states are too close to rank with confidence.", "The gap depends on the order: in r²SCAN+U and on the same k-points, another state, with a net moment of 1.0 μB per formula unit, has a gap that is 0.10 eV narrower.", "The crystal has moments on Os, which has no U, and in our tests on such compounds the gap in r²SCAN+U was typically a third of HSE06's."]}, "run_times": {"this_property": ["Our DFT code, r²SCAN+U single point with density of states (24 atoms, 108 k-points, 864-point k-mesh for the density of states, spin-polarised): 53 s on 16 vCPUs (AMD EPYC)."]}}